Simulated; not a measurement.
{"series": "The resistance that guests add to the Σ9 (114)[1-10] symmetric tilt boundary of Ir (fcc)", "what_changes": "the guest", "about": "These values are gathered from the members' own records, and the series may have further members that aren't given here. A pair of members is compared in the methods that have both. The methods disagree on it if two put it in opposite orders, each by more than any stated margin, and it's otherwise too close to tell if one is within that margin. Signs are counted likewise. A percentage is null where the mean size is within the margin. Agreement between methods doesn't show that they're right.", "quantities": [{"quantity": "the added specific resistance at 0.8 guests per nm², in fΩ m²", "methods_and_checks": [{"for": ["Al", "B", "Mg", "Mo", "P", "S", "Si", "Sn", "Ti", "Zn"], "about": "Landauer transmission from plane-wave DFT, in r²SCAN, PBEsol, LAK (the meta-GGA of Lebeda, Aschebrock and Kümmel) and PBEsol+SOC (with spin–orbit coupling), across one flat, ordered boundary that r²SCAN relaxed from potentials' proposals. The resistance leaves out the perfect crystals' ballistic one. We found no usable measurement of what a known amount of an impurity adds to a boundary's resistance. On elemental metals' clean boundaries this method missed its lab check, as in earlier studies, since real polycrystals resisted up to several times as much. The guests are an ordered array, relaxed from the lowest site that a dilute search found."}, {"for": ["C", "Cl", "Cu", "F", "H", "N", "O", "Ru", "Ta", "W"], "about": "Landauer transmission from plane-wave DFT, in r²SCAN, PBEsol and LAK (the meta-GGA of Lebeda, Aschebrock and Kümmel), across one flat, ordered boundary that r²SCAN relaxed from potentials' proposals. The resistance leaves out the perfect crystals' ballistic one. We found no usable measurement of what a known amount of an impurity adds to a boundary's resistance. On elemental metals' clean boundaries this method missed its lab check, as in earlier studies, since real polycrystals resisted up to several times as much. The guests are an ordered array, relaxed from the lowest site that a dilute search found."}, {"for": ["Co"], "about": "The resistance leaves out the perfect crystals' ballistic one. We found no usable measurement of what a known amount of an impurity adds to a boundary's resistance. On elemental metals' clean boundaries this method missed its lab check, as in earlier studies, since real polycrystals resisted up to several times as much. The guests are an ordered array, relaxed from the lowest site that a dilute search found."}, {"for": ["Mn"], "about": "The resistance leaves out the perfect crystals' ballistic one. We found no usable measurement of what a known amount of an impurity adds to a boundary's resistance. On elemental metals' clean boundaries this method missed its lab check, as in earlier studies, since real polycrystals resisted up to several times as much. The guests are an ordered array, relaxed from the lowest site that a dilute search found."}], "members": [{"member": "Al", "note": "The clean boundary has 0.55 fΩ m² in r²SCAN. Few or none of the search's random starts led straight to this form, so a lower one may well exist. In r²SCAN and PBEsol and LAK and PBEsol+SOC this cell or the clean one lacks the second, refined self-consistent run, so their difference is less sure.", "r²SCAN": 0.027, "PBEsol": 0.026, "LAK": 0.031, "PBEsol+SOC": 0.028}, {"member": "B", "note": "The clean boundary has 0.55 fΩ m² in r²SCAN. Few or none of the search's random starts led straight to this form, so a lower one may well exist. In r²SCAN and PBEsol and LAK and PBEsol+SOC this cell or the clean one lacks the second, refined self-consistent run, so their difference is less sure.", "r²SCAN": -0.019, "PBEsol": -0.018, "LAK": -0.02, "PBEsol+SOC": -0.026}, {"member": "C", "note": "The clean boundary has 0.55 fΩ m² in r²SCAN. Few or none of the search's random starts led straight to this form, so a lower one may well exist. In r²SCAN and PBEsol and LAK this cell or the clean one lacks the second, refined self-consistent run, so their difference is less sure.", "r²SCAN": 0.032, "PBEsol": 0.033, "LAK": 0.035}, {"member": "Cl", "note": "The clean boundary has 0.55 fΩ m² in r²SCAN. Few or none of the search's random starts led straight to this form, so a lower one may well exist. In r²SCAN and PBEsol and LAK this cell or the clean one lacks the second, refined self-consistent run, so their difference is less sure.", "r²SCAN": 0.024, "PBEsol": 0.024, "LAK": 0.025}, {"member": "Co", "r²SCAN": 0.013, "PBEsol": 0.001}, {"member": "Cu", "note": "The clean boundary has 0.55 fΩ m² in r²SCAN. Few or none of the search's random starts led straight to this form, so a lower one may well exist. In r²SCAN and PBEsol and LAK this cell or the clean one lacks the second, refined self-consistent run, so their difference is less sure.", "r²SCAN": 0.012, "PBEsol": 0.012, "LAK": 0.014}, {"member": "F", "note": "The clean boundary has 0.55 fΩ m² in r²SCAN. Few or none of the search's random starts led straight to this form, so a lower one may well exist. In r²SCAN and PBEsol and LAK this cell or the clean one lacks the second, refined self-consistent run, so their difference is less sure.", "r²SCAN": 0.003, "PBEsol": 0.005, "LAK": 0.001}, {"member": "H", "note": "The clean boundary has 0.55 fΩ m² in r²SCAN. Few or none of the search's random starts led straight to this form, so a lower one may well exist. In r²SCAN and PBEsol and LAK this cell or the clean one lacks the second, refined self-consistent run, so their difference is less sure.", "r²SCAN": -0.017, "PBEsol": -0.015, "LAK": -0.019}, {"member": "Mg", "note": "The clean boundary has 0.55 fΩ m² in r²SCAN. Few or none of the search's random starts led straight to this form, so a lower one may well exist. In r²SCAN and PBEsol and LAK and PBEsol+SOC this cell or the clean one lacks the second, refined self-consistent run, so their difference is less sure.", "r²SCAN": 0.036, "PBEsol": 0.035, "LAK": 0.038, "PBEsol+SOC": 0.041}, {"member": "Mn", "r²SCAN": 0.029, "PBEsol": 0.027, "LDA": 0.027}, {"member": "Mo", "note": "The clean boundary has 0.55 fΩ m² in r²SCAN. Few or none of the search's random starts led straight to this form, so a lower one may well exist. In r²SCAN and PBEsol and LAK and PBEsol+SOC this cell or the clean one lacks the second, refined self-consistent run, so their difference is less sure.", "r²SCAN": 0.041, "PBEsol": 0.041, "LAK": 0.043, "PBEsol+SOC": 0.034}, {"member": "N", "note": "The clean boundary has 0.55 fΩ m² in r²SCAN. Few or none of the search's random starts led straight to this form, so a lower one may well exist. In r²SCAN and PBEsol and LAK this cell or the clean one lacks the second, refined self-consistent run, so their difference is less sure.", "r²SCAN": 0.001, "PBEsol": 0.003, "LAK": 0.002}, {"member": "O", "note": "The clean boundary has 0.55 fΩ m² in r²SCAN. Few or none of the search's random starts led straight to this form, so a lower one may well exist. In r²SCAN and PBEsol and LAK this cell or the clean one lacks the second, refined self-consistent run, so their difference is less sure.", "r²SCAN": 0.027, "PBEsol": 0.024, "LAK": 0.032}, {"member": "P", "note": "The clean boundary has 0.55 fΩ m² in r²SCAN. Few or none of the search's random starts led straight to this form, so a lower one may well exist. In r²SCAN and PBEsol and LAK and PBEsol+SOC this cell or the clean one lacks the second, refined self-consistent run, so their difference is less sure.", "r²SCAN": 0.019, "PBEsol": 0.018, "LAK": 0.021, "PBEsol+SOC": 0.012}, {"member": "Ru", "note": "The clean boundary has 0.55 fΩ m² in r²SCAN. Few or none of the search's random starts led straight to this form, so a lower one may well exist. In r²SCAN the guest hardly binds to this boundary, if at all, so it wouldn't gather there. Its site lies 3.1 Å from the plane, inside a grain. In r²SCAN and PBEsol and LAK this cell or the clean one lacks the second, refined self-consistent run, so their difference is less sure.", "r²SCAN": 0.0, "PBEsol": 0.002, "LAK": -0.001}, {"member": "S", "note": "The clean boundary has 0.55 fΩ m² in r²SCAN. Few or none of the search's random starts led straight to this form, so a lower one may well exist. In r²SCAN and PBEsol and LAK and PBEsol+SOC this cell or the clean one lacks the second, refined self-consistent run, so their difference is less sure.", "r²SCAN": 0.031, "PBEsol": 0.029, "LAK": 0.035, "PBEsol+SOC": 0.026}, {"member": "Si", "note": "The clean boundary has 0.55 fΩ m² in r²SCAN. Few or none of the search's random starts led straight to this form, so a lower one may well exist. In r²SCAN and PBEsol and LAK and PBEsol+SOC this cell or the clean one lacks the second, refined self-consistent run, so their difference is less sure.", "r²SCAN": 0.027, "PBEsol": 0.022, "LAK": 0.032, "PBEsol+SOC": 0.026}, {"member": "Sn", "note": "The clean boundary has 0.55 fΩ m² in r²SCAN. Few or none of the search's random starts led straight to this form, so a lower one may well exist. In r²SCAN and PBEsol and LAK and PBEsol+SOC this cell or the clean one lacks the second, refined self-consistent run, so their difference is less sure.", "r²SCAN": -0.014, "PBEsol": -0.014, "LAK": -0.012, "PBEsol+SOC": -0.016}, {"member": "Ta", "note": "The clean boundary has 0.55 fΩ m² in r²SCAN. Few or none of the search's random starts led straight to this form, so a lower one may well exist. In r²SCAN and PBEsol and LAK this cell or the clean one lacks the second, refined self-consistent run, so their difference is less sure.", "r²SCAN": 0.036, "PBEsol": 0.035, "LAK": 0.038}, {"member": "Ti", "note": "The clean boundary has 0.55 fΩ m² in r²SCAN. Few or none of the search's random starts led straight to this form, so a lower one may well exist. In r²SCAN and PBEsol and LAK and PBEsol+SOC this cell or the clean one lacks the second, refined self-consistent run, so their difference is less sure.", "r²SCAN": 0.033, "PBEsol": 0.032, "LAK": 0.034, "PBEsol+SOC": 0.037}, {"member": "W", "note": "The clean boundary has 0.55 fΩ m² in r²SCAN. Few or none of the search's random starts led straight to this form, so a lower one may well exist. In r²SCAN and PBEsol and LAK this cell or the clean one lacks the second, refined self-consistent run, so their difference is less sure.", "r²SCAN": 0.047, "PBEsol": 0.046, "LAK": 0.049}, {"member": "Zn", "note": "The clean boundary has 0.55 fΩ m² in r²SCAN. Few or none of the search's random starts led straight to this form, so a lower one may well exist. In r²SCAN and PBEsol and LAK and PBEsol+SOC this cell or the clean one lacks the second, refined self-consistent run, so their difference is less sure.", "r²SCAN": 0.027, "PBEsol": 0.026, "LAK": 0.031, "PBEsol+SOC": 0.028}], "agreement": {"margin": 0.017, "PBEsol against r²SCAN": {"on_each_member's_sign": {"agree": 15, "disagree": 0, "too_close_to_tell": 7}, "on_each_pair's_order": {"agree": 110, "disagree": 0, "too_close_to_tell": 121}, "mean_difference": -0.000955, "mean_absolute_difference_as_percent_of_the_mean_size": 8.0, "mean_absolute_difference_in_changes_between_members_as_percent_of_their_mean_size": 13.3}, "LAK against r²SCAN": {"on_each_member's_sign": {"agree": 14, "disagree": 0, "too_close_to_tell": 6}, "on_each_pair's_order": {"agree": 97, "disagree": 0, "too_close_to_tell": 93}, "mean_difference": 0.0018, "mean_absolute_difference_as_percent_of_the_mean_size": 10.1, "mean_absolute_difference_in_changes_between_members_as_percent_of_their_mean_size": 10.6}, "PBEsol+SOC against r²SCAN": {"on_each_member's_sign": {"agree": 8, "disagree": 0, "too_close_to_tell": 2}, "on_each_pair's_order": {"agree": 17, "disagree": 0, "too_close_to_tell": 28}, "mean_difference": -0.0018, "mean_absolute_difference_as_percent_of_the_mean_size": 14.6, "mean_absolute_difference_in_changes_between_members_as_percent_of_their_mean_size": 25.1}}}, {"quantity": "the added specific resistance at 3.19 guests per nm², in fΩ m²", "methods_and_checks": [{"for": ["Al", "B", "C", "Cl", "Cu", "F", "H", "Mg", "Mo", "N", "O", "P", "Ru", "S", "Si", "Sn", "Ta", "Ti", "W", "Zn"], "about": "Landauer transmission from plane-wave DFT, in r²SCAN, PBEsol, LAK (the meta-GGA of Lebeda, Aschebrock and Kümmel) and PBEsol+SOC (with spin–orbit coupling), across one flat, ordered boundary that r²SCAN relaxed from potentials' proposals. The resistance leaves out the perfect crystals' ballistic one. We found no usable measurement of what a known amount of an impurity adds to a boundary's resistance. On elemental metals' clean boundaries this method missed its lab check, as in earlier studies, since real polycrystals resisted up to several times as much. The guests are an ordered array, relaxed from the lowest site that a dilute search found."}, {"for": ["Co", "Mn"], "about": "The resistance leaves out the perfect crystals' ballistic one. We found no usable measurement of what a known amount of an impurity adds to a boundary's resistance. On elemental metals' clean boundaries this method missed its lab check, as in earlier studies, since real polycrystals resisted up to several times as much. The guests are an ordered array, relaxed from the lowest site that a dilute search found."}], "members": [{"member": "Al", "note": "The clean boundary has 0.55 fΩ m² in r²SCAN. Few or none of the search's random starts led straight to this form, so a lower one may well exist. In r²SCAN and PBEsol and LAK and PBEsol+SOC this cell or the clean one lacks the second, refined self-consistent run, so their difference is less sure.", "r²SCAN": 0.107, "PBEsol": 0.097, "LAK": 0.119, "PBEsol+SOC": 0.105}, {"member": "B", "note": "The clean boundary has 0.55 fΩ m² in r²SCAN. Few or none of the search's random starts led straight to this form, so a lower one may well exist. In r²SCAN and PBEsol and LAK and PBEsol+SOC this cell or the clean one lacks the second, refined self-consistent run, so their difference is less sure.", "r²SCAN": -0.018, "PBEsol": -0.018, "LAK": -0.018, "PBEsol+SOC": -0.03}, {"member": "C", "note": "The clean boundary has 0.55 fΩ m² in r²SCAN. Few or none of the search's random starts led straight to this form, so a lower one may well exist. In r²SCAN and PBEsol and LAK and PBEsol+SOC this cell or the clean one lacks the second, refined self-consistent run, so their difference is less sure.", "r²SCAN": 0.077, "PBEsol": 0.075, "LAK": 0.082, "PBEsol+SOC": 0.079}, {"member": "Cl", "note": "The clean boundary has 0.55 fΩ m² in r²SCAN. Few or none of the search's random starts led straight to this form, so a lower one may well exist. In r²SCAN and PBEsol and LAK and PBEsol+SOC this cell or the clean one lacks the second, refined self-consistent run, so their difference is less sure.", "r²SCAN": 0.176, "PBEsol": 0.175, "LAK": 0.185, "PBEsol+SOC": 0.187}, {"member": "Co", "r²SCAN": 0.052, "PBEsol": 0.019, "LDA": 0.012}, {"member": "Cu", "note": "The clean boundary has 0.55 fΩ m² in r²SCAN. Few or none of the search's random starts led straight to this form, so a lower one may well exist. In r²SCAN and PBEsol and LAK and PBEsol+SOC this cell or the clean one lacks the second, refined self-consistent run, so their difference is less sure.", "r²SCAN": 0.049, "PBEsol": 0.045, "LAK": 0.055, "PBEsol+SOC": 0.043}, {"member": "F", "note": "The clean boundary has 0.55 fΩ m² in r²SCAN. Few or none of the search's random starts led straight to this form, so a lower one may well exist. In r²SCAN and PBEsol and LAK and PBEsol+SOC this cell or the clean one lacks the second, refined self-consistent run, so their difference is less sure.", "r²SCAN": 0.179, "PBEsol": 0.176, "LAK": 0.188, "PBEsol+SOC": 0.158}, {"member": "H", "note": "The clean boundary has 0.55 fΩ m² in r²SCAN. Few or none of the search's random starts led straight to this form, so a lower one may well exist. In r²SCAN and PBEsol and LAK and PBEsol+SOC this cell or the clean one lacks the second, refined self-consistent run, so their difference is less sure.", "r²SCAN": -0.041, "PBEsol": -0.041, "LAK": -0.043, "PBEsol+SOC": -0.047}, {"member": "Mg", "note": "The clean boundary has 0.55 fΩ m² in r²SCAN. Few or none of the search's random starts led straight to this form, so a lower one may well exist. In r²SCAN and PBEsol and LAK and PBEsol+SOC this cell or the clean one lacks the second, refined self-consistent run, so their difference is less sure.", "r²SCAN": 0.313, "PBEsol": 0.299, "LAK": 0.336, "PBEsol+SOC": 0.31}, {"member": "Mn", "r²SCAN": 0.11, "PBEsol": 0.082, "LDA": 0.08}, {"member": "Mo", "note": "The clean boundary has 0.55 fΩ m² in r²SCAN. Few or none of the search's random starts led straight to this form, so a lower one may well exist. In r²SCAN and PBEsol and LAK and PBEsol+SOC this cell or the clean one lacks the second, refined self-consistent run, so their difference is less sure.", "r²SCAN": 0.148, "PBEsol": 0.148, "LAK": 0.154, "PBEsol+SOC": 0.146}, {"member": "N", "note": "The clean boundary has 0.55 fΩ m² in r²SCAN. Few or none of the search's random starts led straight to this form, so a lower one may well exist. In r²SCAN and PBEsol and LAK and PBEsol+SOC this cell or the clean one lacks the second, refined self-consistent run, so their difference is less sure.", "r²SCAN": 0.063, "PBEsol": 0.057, "LAK": 0.071, "PBEsol+SOC": 0.057}, {"member": "O", "note": "The clean boundary has 0.55 fΩ m² in r²SCAN. Few or none of the search's random starts led straight to this form, so a lower one may well exist. In r²SCAN and PBEsol and LAK and PBEsol+SOC this cell or the clean one lacks the second, refined self-consistent run, so their difference is less sure.", "r²SCAN": 0.167, "PBEsol": 0.145, "LAK": 0.196, "PBEsol+SOC": 0.154}, {"member": "P", "note": "The clean boundary has 0.55 fΩ m² in r²SCAN. Few or none of the search's random starts led straight to this form, so a lower one may well exist. In r²SCAN and PBEsol and LAK and PBEsol+SOC this cell or the clean one lacks the second, refined self-consistent run, so their difference is less sure.", "r²SCAN": 0.182, "PBEsol": 0.173, "LAK": 0.197, "PBEsol+SOC": 0.17}, {"member": "Ru", "note": "The clean boundary has 0.55 fΩ m² in r²SCAN. Few or none of the search's random starts led straight to this form, so a lower one may well exist. In r²SCAN the guest hardly binds to this boundary, if at all, so it wouldn't gather there. Its site lies 3.1 Å from the plane, inside a grain. In r²SCAN and PBEsol and LAK and PBEsol+SOC this cell or the clean one lacks the second, refined self-consistent run, so their difference is less sure.", "r²SCAN": 0.012, "PBEsol": 0.012, "LAK": 0.012, "PBEsol+SOC": 0.013}, {"member": "S", "note": "The clean boundary has 0.55 fΩ m² in r²SCAN. Few or none of the search's random starts led straight to this form, so a lower one may well exist. From its start at the searched site the grains slid by 0.3 Å, and neighbours' distances changed by up to 0.8 Å. So the boundary has changed its form, and the added resistance includes that. In r²SCAN and PBEsol and LAK and PBEsol+SOC this cell or the clean one lacks the second, refined self-consistent run, so their difference is less sure.", "r²SCAN": 0.138, "PBEsol": 0.131, "LAK": 0.152, "PBEsol+SOC": 0.131}, {"member": "Si", "note": "The clean boundary has 0.55 fΩ m² in r²SCAN. Few or none of the search's random starts led straight to this form, so a lower one may well exist. In r²SCAN and PBEsol and LAK and PBEsol+SOC this cell or the clean one lacks the second, refined self-consistent run, so their difference is less sure.", "r²SCAN": 0.079, "PBEsol": 0.071, "LAK": 0.09, "PBEsol+SOC": 0.075}, {"member": "Sn", "note": "The clean boundary has 0.55 fΩ m² in r²SCAN. Few or none of the search's random starts led straight to this form, so a lower one may well exist. In r²SCAN and PBEsol and LAK and PBEsol+SOC this cell or the clean one lacks the second, refined self-consistent run, so their difference is less sure.", "r²SCAN": 0.06, "PBEsol": 0.055, "LAK": 0.069, "PBEsol+SOC": 0.055}, {"member": "Ta", "note": "The clean boundary has 0.55 fΩ m² in r²SCAN. Few or none of the search's random starts led straight to this form, so a lower one may well exist. In r²SCAN and PBEsol and LAK and PBEsol+SOC this cell or the clean one lacks the second, refined self-consistent run, so their difference is less sure.", "r²SCAN": 0.164, "PBEsol": 0.162, "LAK": 0.173, "PBEsol+SOC": 0.162}, {"member": "Ti", "note": "The clean boundary has 0.55 fΩ m² in r²SCAN. Few or none of the search's random starts led straight to this form, so a lower one may well exist. In r²SCAN and PBEsol and LAK and PBEsol+SOC this cell or the clean one lacks the second, refined self-consistent run, so their difference is less sure.", "r²SCAN": 0.19, "PBEsol": 0.187, "LAK": 0.199, "PBEsol+SOC": 0.194}, {"member": "W", "note": "The clean boundary has 0.55 fΩ m² in r²SCAN. Few or none of the search's random starts led straight to this form, so a lower one may well exist. In r²SCAN and PBEsol and LAK and PBEsol+SOC this cell or the clean one lacks the second, refined self-consistent run, so their difference is less sure.", "r²SCAN": 0.167, "PBEsol": 0.166, "LAK": 0.175, "PBEsol+SOC": 0.163}, {"member": "Zn", "note": "The clean boundary has 0.55 fΩ m² in r²SCAN. Few or none of the search's random starts led straight to this form, so a lower one may well exist. In r²SCAN and PBEsol and LAK and PBEsol+SOC this cell or the clean one lacks the second, refined self-consistent run, so their difference is less sure.", "r²SCAN": 0.101, "PBEsol": 0.09, "LAK": 0.116, "PBEsol+SOC": 0.096}], "agreement": {"margin": 0.017, "PBEsol against r²SCAN": {"on_each_member's_sign": {"agree": 21, "disagree": 0, "too_close_to_tell": 1}, "on_each_pair's_order": {"agree": 191, "disagree": 0, "too_close_to_tell": 40}, "mean_difference": -0.00768, "mean_absolute_difference_as_percent_of_the_mean_size": 6.5, "mean_absolute_difference_in_changes_between_members_as_percent_of_their_mean_size": 10.3}, "LAK against r²SCAN": {"on_each_member's_sign": {"agree": 19, "disagree": 0, "too_close_to_tell": 1}, "on_each_pair's_order": {"agree": 162, "disagree": 0, "too_close_to_tell": 28}, "mean_difference": 0.00975, "mean_absolute_difference_as_percent_of_the_mean_size": 8.2, "mean_absolute_difference_in_changes_between_members_as_percent_of_their_mean_size": 8.4}, "PBEsol+SOC against r²SCAN": {"on_each_member's_sign": {"agree": 19, "disagree": 0, "too_close_to_tell": 1}, "on_each_pair's_order": {"agree": 157, "disagree": 0, "too_close_to_tell": 33}, "mean_difference": -0.0046, "mean_absolute_difference_as_percent_of_the_mean_size": 5.3, "mean_absolute_difference_in_changes_between_members_as_percent_of_their_mean_size": 7.9}, "LDA against r²SCAN": {"on_each_member's_sign": {"agree": 1, "disagree": 0, "too_close_to_tell": 1}, "on_each_pair's_order": {"agree": 1, "disagree": 0}, "mean_difference": -0.035, "mean_absolute_difference_as_percent_of_the_mean_size": 43.2, "mean_absolute_difference_in_changes_between_members_as_percent_of_their_mean_size": 17.2}}}]}